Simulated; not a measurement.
{"formula": "Ag2GeTe2S", "space_group": "Cmc2_1", "property": "point defect", "of": {"defect": "S on Ge's site"}, "method": {"name": "HSE06 supercell at one k-point, with the atoms held where r²SCAN+rVV10 left them after a search in PBEsol, and corrected for its size", "program": "VASP 6.6.1, with our DFT code for the band gap and the permittivities, and pydefect 0.10.1 for the correction"}, "notes": ["Only the nearest neighbours are listed, so longer bonds may be left out.", "The remaining notes are on the crystal's structure and ground state.", "r²SCAN+rVV10 puts Cu's and Ag's filled d levels too high, so such a compound's gap is typically 0.6 to 1.1 eV too narrow, and can close."], "caution": "Some of these results are doubtful; see the notes after them.", "structure": {"cell": {"a": 13.102, "b": 7.352, "c": 6.824}, "sites": [["Ag", "8b", 0.1386, 0.1679, 0], ["Ge", "4a", 0, 0.355, 0.4977], ["Te", "8b", 0.1633, 0.1932, 0.3988], ["S", "4a", 0, 0.3616, 0.8517]], "relaxed_in": "r²SCAN+rVV10", "starting_structure": "a calculated one from the Alexandria database"}, "values": {"host_band_gap_eV": 0.68, "stable_charges": [0, -1], "transition_levels": [{"charges": "0/-1", "above_valence_band_eV": null, "below_conduction_band_eV": null}]}, "ground_state": {"method": "r²SCAN+rVV10", "program": "our DFT code", "energy_above_hull_meV_per_atom": 59, "magnetic_order": "none"}, "notes_on_the_results": {"notes": ["Charges from +2 to −2 were calculated, in a supercell of 48 atoms whose images lie 10.0 Å apart. There, at one mean-value k-point, away from Γ, VASP relaxed 21 defect structures with PBEsol, and then, with r²SCAN+rVV10, the best at each charge that the defect held. A relaxation stops, often at its first step in the second functional, once it is predicted to gain under 4 meV more in the first or 8 meV in the second, and that gain is counted. One that runs out of steps may have up to 50 meV left. The size correction (after Kumagai and Oba) uses a static permittivity of 12.4 to 16.2 by axis, from our DFT code's perturbation theory with r²SCAN. That functional gives this crystal a direct gap of only 0.48 eV, so the permittivity is a rough one, from a coarse k-mesh that avoids the points of high symmetry.", "VASP then ran HSE06 on five of the defect's structures and on the perfect cell, with the atoms held. Those are the states that were stable in r²SCAN or might become so, and the hybrid hasn't tested any other charge. The valence-band top is the perfect cell's highest level, moved by r²SCAN's step from its k-point to the true top, and the gap of 0.7 eV is HSE06's by our DFT code. These values leave out spin–orbit coupling, which narrows the ground state's gap by 0.03 eV.", "A carrier is widely spread in the hybrid. In so small a cell its exchange with itself and the size correction then make its level too deep, so that isn't settled. In our tests such acceptors came out 0.15 to 0.35 eV deeper than measured.", "As the Fermi level rises through the gap, the defect's charge goes from 0 to −1. (0/−1) isn't settled, and came out 0.19 eV above the valence-band top and 0.49 eV below the conduction-band bottom. No positive state was found to be stable in the gap (though the crossing (+1/0) lies only 0.10 eV inside the valence band).", "Counting from the valence-band top, the study from r²SCAN+rVV10's energies, in the same gap, has (0/−1) at 0.06 eV; (−1/−2) at 0.55 eV. Not all of that study's levels are settled.", "At a charge of 0, it has 2 Te at 2.44 Å, 1 Ag at 2.91 Å and 1 S at 2.95 Å, where Ge had 2 S at 2.31 to 2.42 Å and 2 Te at 2.54 Å (of which 1 S is now 3.88 Å away), and lies 1.7 Å off the site. At a charge of −1, with one unpaired electron and 56% of the atoms' spin on one S and two Te, it has 2 Te at 2.45 Å and 2 Ag at 2.87 to 2.92 Å, where Ge had 2 S at 2.31 to 2.42 Å and 2 Te at 2.54 Å (of which 2 S are now 2.98 to 3.97 Å away), and lies 1.8 Å off the site.", "At a charge of 0 a carrier has a wide orbital, which in so small a cell gains up to 0.10 eV too much by exchange with itself, so it may be bound that much less.", "In r²SCAN another spin lay about as low at a charge of 0. The hybrid wasn't run with that spin, so such a charge may be more stable than it seems here."], "on_the_method": {"known_error": "This sort of defect wasn't checked systematically, but donors' levels deeper than 0.1 eV were 0.3 eV from measured ones on average, and anion vacancies' 0.5 eV."}}, "run_times": {"this_property": ["Our DFT code, r²SCAN single point, 2 runs (12 atoms): 17 s (36 k-points) and 28 s (120 k-points) on 4 vCPUs (AMD EPYC).", "Our DFT code, r²SCAN single point with band energies, 2 runs (12 atoms, 72 k-points): 29 s (bands at 22 k-points) and 3.0 min (bands at 86 k-points) on 4 vCPUs (AMD EPYC).", "Our DFT code, HSE06 single point with band energies, 2 runs (12 atoms, 48 k-points): 3.8 min (bands at 4 k-points) and 3.8 min (bands at 5 k-points) on 16 vCPUs (AMD EPYC).", "Our DFT code, HSE06 single point (12 atoms, 48 k-points): 2.4 min on 16 vCPUs (AMD EPYC).", "Our DFT code, r²SCAN single point with band energies (12 atoms, 64 k-points, bands at 4 k-points): 19 s on 4 vCPUs (AMD EPYC).", "Our DFT code, r²SCAN DFPT permittivity and Born charges with their ground state (12 atoms, 36 k-points): 4.6 min on 16 vCPUs (AMD EPYC).", "Our DFT code, r²SCAN DFPT Γ-point phonons with their ground state (12 atoms, 36 k-points): 36 min on 16 vCPUs (AMD EPYC).", "pydefect, finite-size charge corrections, 23 runs: 2 to 3 s each on 4 vCPUs, summing to 50 s.", "Its runs, timed or not, include those on the perfect crystal, and the semilocal search for the defect's structures."]}}